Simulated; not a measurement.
{"formula": "SrLaMnTiO6", "space_group": "P1", "property": "altermagnetism and spin splitting", "method": {"name": "r²SCAN+U (U = 1.7 eV on Mn and 1.4 eV on Ti)", "program": "dft", "known_error": "Its classing of a given order agreed with a second analysis for all 137 antiferromagnets in our tests, so it is as sure as the calculated order and structure."}, "notes": ["The remaining notes are on the crystal's structure and ground state.", "In our tests on oxides, the gap in r²SCAN with a U missed measured ones by 0.5 eV on average, and was about as often too wide as too narrow.", "r²SCAN+U can choose the wrong magnetic order, or give one to a crystal that really has none."], "caution": "The crystal's structure or ground state is in some doubt; see the notes after the results.", "structure": {"cell": {"a": 5.51, "b": 5.565, "c": 9.524, "alpha": 74.13, "beta": 74.12, "gamma": 60.84}, "sites": [["Sr", "1a", 0, 0, 0], ["Sr", "1a", 0.48, 0.5223, 0.5074], ["La", "1a", 0.2245, 0.2864, 0.2574], ["La", "1a", 0.7437, 0.7652, 0.7489], ["Mn", "1a", 0.1121, 0.1421, 0.6286], ["Mn", "1a", 0.6139, 0.6399, 0.1277], ["Ti", "1a", 0.3683, 0.3757, 0.8817], ["Ti", "1a", 0.8541, 0.9074, 0.3762], ["O", "1a", 0.0079, 0.5422, 0.4854], ["O", "1a", 0.0327, 0.4214, 0.0088], ["O", "1a", 0.2063, 0.7344, 0.7673], ["O", "1a", 0.1993, 0.8706, 0.2539], ["O", "1a", 0.3062, 0.2161, 0.7406], ["O", "1a", 0.4576, 0.5111, 0.0215], ["O", "1a", 0.4634, 0.987, 0.4959], ["O", "1a", 0.5641, 0.9666, 0.9779], ["O", "1a", 0.6622, 0.3074, 0.2726], ["O", "1a", 0.7587, 0.3141, 0.7579], ["O", "1a", 0.7765, 0.7592, 0.2369], ["O", "1a", 0.923, 0.0478, 0.5225]], "relaxed_in": "r²SCAN+U (U = 1.7 eV on Mn and 1.4 eV on Ti)", "starting_structure": "a calculated one from the Alexandria database"}, "values": {"is_altermagnet": false, "largest_spin_moment_within_a_sphere_μB": 3.31}, "ground_state": {"method": "r²SCAN+U", "program": "dft", "energy_above_hull_meV_per_atom": 22, "magnetic_order": "antiferromagnetic"}, "notes_on_the_results": {"notes": ["In the calculated order, spins are opposed in 2/3 of the Mn1–Mn2 pairs at 5.52 Å and in none at 5.55 Å. An element's sites are numbered as they come in the structure. The real crystal's pattern can be another.", "It isn't an altermagnet, since a translation takes one spin's atoms to the other's, which makes the two spins' bands the same at every k-point. None of the orders that were searched is one.", "The remaining notes are on the crystal's structure and ground state.", "Another structure of this formula, one from the Materials Project in space group P2/c, lies 12 meV per atom below the crystal."]}}